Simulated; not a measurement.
{"formula": "PbCd3Cl8", "space_group": "R-3m", "property": "effective masses", "method": {"name": "r²SCAN+rVV10 without spin–orbit coupling or phonons, as the bare bands' conductivity masses, averaged over each edge's carriers at 300 K", "program": "The DFT code and BoltzTraP2 26.3.1", "known_error": "In our tests against HSE06 with spin–orbit coupling, r²SCAN's mean masses were 8% off for the electrons of 12 semiconductors and 13% off for the holes of nine, which were mostly too light."}, "notes": ["A carrier's mass is the harmonic mean over directions.", "The distance to the next band is the least at one k-point, among the states within 0.1 eV of the edge.", "Spin–orbit coupling on its heavy atoms can change the masses markedly.", "Coordinates of k are in the reciprocal axes of the conventional cell.", "The remaining notes are on the crystal's structure and ground state.", "Without spin–orbit coupling, the gap in r²SCAN+rVV10 of a halide of Tl or Pb is typically about 10% too narrow."], "structure": {"cell": {"a": 7.932, "c": 17.314}, "sites": [["Pb", "3a", 0, 0, 0], ["Cd", "9e", 0.5, 0, 0], ["Cl", "6c", 0, 0, 0.2509], ["Cl", "18h", 0.1538, 0.8462, 0.5833]], "relaxed_in": "r²SCAN+rVV10", "starting_structure": "a calculated one from the Alexandria database"}, "values": {"electron_mass_mₑ": 0.47, "electron_masses_by_direction_mₑ": {"in the ab plane": 0.44, "along c": 0.54}, "electron_density_of_states_mass_mₑ": 0.46, "effective_density_of_conduction_states_at_300_K_per_cm3": 7.8e+18, "conduction_bottom_at": "Γ", "distance_to_the_next_conduction_band_eV": 0.88, "hole_mass_mₑ": 2.4, "hole_masses_by_direction_mₑ": {"in the ab plane": 2.0, "along c": 4.3}, "hole_density_of_states_mass_mₑ": 8.8, "effective_density_of_valence_states_at_300_K_per_cm3": 6.6e+20, "valence_top_at": "near k = (0.2, 0.5, 0.5)", "distance_to_the_next_valence_band_eV": 0.69}, "ground_state": {"method": "r²SCAN+rVV10", "program": "dft", "energy_above_hull_meV_per_atom": 41, "magnetic_order": "none"}, "run_times": {"this_property": ["r²SCAN+rVV10 single point with band energies, 3 runs (12 atoms, 3×3×3 k-mesh): from 8 s (bands at 1 k-point) to 16 s (bands at 31 k-points) on 4 vCPUs (AMD EPYC), summing to 34 s.", "r²SCAN+rVV10 single point with band energies, 3 runs (12 atoms, 3×3×3 k-mesh): from 9 s (bands at 189 k-points) to 15 s (bands at 320 k-points) on 16 vCPUs (AMD EPYC), summing to 38 s.", "BoltzTraP2, band interpolation and Boltzmann transport (12 atoms, 2 bands, 209 irreducible k-points): 4 s on 4 vCPUs (Intel Xeon).", "Together these used 13 vCPU-minutes."]}}